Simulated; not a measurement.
{"material": "amorphous Al₀.₉Y₀.₁O₁.₅ on monolayer MoS₂", "family": "amorphous insulators on monolayer channels", "design": {"channel": "MoS2", "host": "Al", "guest": "Y", "share": 0.1, "nitrogen": 0}, "what": "one periodic stack of amorphous Al₀.₉Y₀.₁O₁.₅ and monolayer MoS₂, with two interfaces", "formula": "Al47Mo12Y5H8O82S24", "method": "A stack is periodic, with one perfect trigonal prismatic sheet of 12 formula units between the two faces of a film of the insulator. The film was melted and quenched alone by the learned potential PET-MAD, with every mass set to 25 u, and four hydrogens on each face, which extra anions balance (two H₂O in an oxide). Restraints kept it within 21 Å, the anions apart, and each hydrogen on an anion near its face. That potential, with D3's dispersion, laid the sheet on the film and set the stack's height. Then r²SCAN+rVV10 relaxed its atoms for up to about eight steps at Γ, and r²SCAN at one other k-point lined up the sheet and the film's middle by the potentials at their atoms. The insulator's edges are medians over 6 cells of the glass alone, which PET-MAD quenched and r²SCAN relaxed. They are from PBE0 with 1/ε∞ of exact exchange, in one snapshot of PET-MAD's zero-point and 300 K vibrations. The sheet is cut from the 2H crystal, as r²SCAN+rVV10 relaxes that. Its edges are the free sheet's in HSE06, each moved as spin–orbit coupling moves r²SCAN's. The code is our DFT code, but for the crystal, the spin–orbit shifts and the glass's ε∞, which are VASP's.", "check_against_measurements": {"summary": "This method failed its check, against 20 barriers for holes by photoemission on MoS₂ and WS₂ of one or more layers. A change of insulator was 1.31 eV off (root mean square), where 0.5 was allowed and predicting no change gives 1.28. The values were 1.0 eV off, and the worst, one each of TiO₂ and ZnO, 2.5 eV. Three changes of channel on silica were 0.95 eV off, against 0.57. Six conduction edges by internal photoemission were from 0.4 eV too low to 1.4 eV too high. These figures are from before hydrogen was tethered to the anions in the melt. The channel's gap, which the barrier for electrons subtracts, is unchecked, as are the density, the permittivity and the bonds.", "properties": {}}, "caveats": ["The barriers rest on the dipoles of the film's faces, which the potential and the assumed amount of hydrogen set, and the standard errors leave that out. The potential feels no long-range field, and nothing keeps a film unpolarised. So a stack's barriers are for the film's middle, between faces whose own can differ by 2 eV. An insulator that is grown on a sheet may meet it quite differently, and its screening of the sheet's gap isn't included.", "A stack has a gap if r²SCAN gives it over 0.3 eV at its one k-point. The others are averaged in, and the mean is unsound if they are the majority.", "By our own rule, a cell is partly crystallised if its cations' strongest Bragg peak is over half a perfect crystal's. Glassy ones have 0.15 to 0.4 of it, and some lie between.", "The hybrid's gaps of these glasses can miss those of real films by about 2 eV either way. Silica's is 9.9 eV against a measured 8.9 (Afanas'ev and Stesmans, 2000).", "The quick quench leaves defects in some films, such as molecules of water, or silicon with under four anions."], "against_photoemission": "This very pair wasn't compared. In the check's Al₂O₃ on monolayer MoS₂, the insulator's conduction edge over the channel's valence edge is 0.31 eV above one group's measured value, and the barrier for holes is 0.61 eV below one group's measured value. In the check's Al₂O₃ on multilayer MoS₂, the barrier for holes is within 0.1 eV of the median of 2 series of measurements (whose values span 0.0 eV). This design may miss by another amount.", "this_stack": {"electron_barrier_ev": 2.178, "hole_barrier_ev": 2.782, "r2scan_gap_at_one_k_point_ev": 2.124}, "mean_of_all_stacks": {"electron_barrier_ev": 2.237, "hole_barrier_ev": 2.722, "percent_with_a_gap": 100.0}, "partly_crystallised": false, "strongest_bragg_peak_of_the_cations": 0.172, "closest_pair_across_without_hydrogen": {"atoms": "S–O", "angstrom": 3.1}, "hydrogens_on_no_anion": 0, "oxygens_with_two_or_more_hydrogens": 0, "quench_ps": 14.4, "structure_from_learned_potential": {"lattice_angstrom": [[11.0, 0.0, 0.0], [-5.5, 9.526, 0.0], [0.0, 0.0, 25.226]], "sites_fractional": [["Mo", 0.1783, 0.6728, 0.054], ["S", 0.8451, 0.3402, 0.9925], ["S", 0.8449, 0.3402, 0.1157], ["Mo", 0.3455, 0.0065, 0.0544], ["S", 0.0121, 0.6724, 0.992], ["S", 0.0123, 0.6739, 0.1152], ["Mo", 0.1785, 0.1743, 0.054], ["S", 0.8442, 0.8388, 0.9914], ["S", 0.8448, 0.8394, 0.1137], ["Mo", 0.3445, 0.5059, 0.0542], ["S", 0.0128, 0.1744, 0.9919], ["S", 0.0111, 0.1728, 0.1153], ["Mo", 0.5117, 0.8394, 0.0542], ["S", 0.1784, 0.5065, 0.9925], ["S", 0.1779, 0.5064, 0.1156], ["Mo", 0.5112, 0.3397, 0.0542], ["S", 0.1788, 0.008, 0.993], ["S", 0.1774, 0.0064, 0.1155], ["Mo", 0.6774, 0.672, 0.0534], ["S", 0.3452, 0.3402, 0.9926], ["S", 0.3448, 0.34, 0.1159], ["Mo", 0.8458, 0.0069, 0.0529], ["S", 0.5105, 0.6725, 0.9924], ["S", 0.512, 0.6725, 0.1156], ["Mo", 0.6786, 0.1741, 0.0538], ["S", 0.3453, 0.8394, 0.9927], ["S", 0.3449, 0.8395, 0.116], ["Mo", 0.845, 0.5065, 0.0541], ["S", 0.5114, 0.1734, 0.9926], ["S", 0.5124, 0.174, 0.1158], ["Mo", 0.0114, 0.839, 0.0532], ["S", 0.6775, 0.5054, 0.9923], ["S", 0.6779, 0.5071, 0.1157], ["Mo", 0.0115, 0.3398, 0.0539], ["S", 0.6776, 0.0066, 0.992], ["S", 0.6806, 0.0084, 0.1144], ["O", 0.2197, 0.7733, 0.3834], ["O", 0.3846, 0.0106, 0.5572], ["O", 0.0248, 0.0281, 0.7772], ["Al", 0.8476, 0.4134, 0.7301], ["Al", 0.0318, 0.7993, 0.64], ["O", 0.0104, 0.0877, 0.3466], ["Al", 0.6276, 0.3656, 0.4138], ["O", 0.6321, 0.5031, 0.7398], ["O", 0.0628, 0.6879, 0.5923], ["Al", 0.1808, 0.2047, 0.7825], ["O", 0.583, 0.8948, 0.5277], ["Al", 0.0881, 0.3565, 0.7101], ["O", 0.4664, 0.5888, 0.8106], ["O", 0.2141, 0.1215, 0.4968], ["Al", 0.7401, 0.9892, 0.485], ["O", 0.3038, 0.1762, 0.8199], ["O", 0.6848, 0.5216, 0.4568], ["Y", 0.4956, 0.2823, 0.764], ["O", 0.2368, 0.9109, 0.8802], ["O", 0.2892, 0.5732, 0.5793], ["O", 0.8226, 0.8534, 0.2291], ["O", 0.5772, 0.8782, 0.2251], ["Al", 0.4659, 0.1394, 0.3151], ["O", 0.4873, 0.7102, 0.2903], ["O", 0.9015, 0.6107, 0.2322], ["Al", 0.6135, 0.4595, 0.3016], ["Al", 0.3434, 0.3, 0.4839], ["Al", 0.8713, 0.1029, 0.3174], ["Al", 0.2409, 0.051, 0.5542], ["O", 0.2617, 0.4003, 0.5025], ["O", 0.847, 0.271, 0.576], ["Al", 0.6761, 0.1295, 0.4033], ["O", 0.7561, 0.844, 0.4518], ["Al", 0.3764, 0.5828, 0.519], ["O", 0.4441, 0.3179, 0.4255], ["O", 0.8628, 0.332, 0.8614], ["Al", 0.325, 0.5614, 0.7707], ["O", 0.1089, 0.9548, 0.4043], ["O", 0.4447, 0.439, 0.331], ["Al", 0.3714, 0.7896, 0.4179], ["O", 0.3176, 0.1497, 0.6137], ["O", 0.8033, 0.0671, 0.4196], ["O", 0.7611, 0.421, 0.5393], ["Y", 0.1547, 0.4573, 0.4304], ["O", 0.3387, 0.3842, 0.6386], ["O", 0.5621, 0.71, 0.6176], ["O", 0.441, 0.6072, 0.7123], ["Al", 0.3343, 0.286, 0.3689], ["Al", 0.9819, 0.7275, 0.5373], ["O", 0.7931, 0.1018, 0.7937], ["Al", 0.8037, 0.6425, 0.7227], ["O", 0.3434, 0.7293, 0.6577], ["Al", 0.4636, 0.3414, 0.6054], ["Al", 0.624, 0.8834, 0.5946], ["O", 0.5986, 0.951, 0.7301], ["O", 0.6185, 0.5085, 0.603], ["Al", 0.9287, 0.2657, 0.8164], ["Al", 0.1745, 0.8557, 0.4335], ["Y", 0.0816, 0.3502, 0.5682], ["Al", 0.5753, 0.6276, 0.7566], ["O", 0.6599, 0.1217, 0.4856], ["Al", 0.4599, 0.0819, 0.621], ["O", 0.2211, 0.3771, 0.756], ["O", 0.9652, 0.3595, 0.754], ["O", 0.9063, 0.058, 0.5157], ["Y", 0.8384, 0.9909, 0.7277], ["O", 0.5462, 0.2928, 0.2774], ["O", 0.0551, 0.7427, 0.4781], ["Al", 0.8133, 0.3107, 0.5036], ["O", 0.8502, 0.7145, 0.6579], ["Al", 0.4858, 0.9869, 0.5073], ["O", 0.9212, 0.5974, 0.7558], ["O", 0.5786, 0.2604, 0.6239], ["Al", 0.1776, 0.6449, 0.3333], ["O", 0.33, 0.658, 0.4673], ["O", 0.7763, 0.3337, 0.4303], ["O", 0.1199, 0.7415, 0.6857], ["Al", 0.1913, 0.1836, 0.6558], ["O", 0.8944, 0.1205, 0.2486], ["O", 0.2166, 0.6336, 0.7706], ["Al", 0.4635, 0.8913, 0.6839], ["O", 0.7382, 0.9199, 0.3233], ["O", 0.5538, 0.1815, 0.3804], ["Al", 0.3052, 0.0121, 0.8256], ["O", 0.727, 0.456, 0.3534], ["O", 0.5623, 0.9851, 0.6259], ["Y", 0.0254, 0.0795, 0.4364], ["O", 0.8076, 0.6901, 0.5473], ["O", 0.6933, 0.6408, 0.2812], ["O", 0.2406, 0.7041, 0.2713], ["Al", 0.8461, 0.3881, 0.3615], ["O", 0.5815, 0.6804, 0.39], ["Al", 0.651, 0.5004, 0.5296], ["O", 0.0899, 0.1648, 0.5963], ["O", 0.7977, 0.9105, 0.6092], ["Al", 0.7628, 0.3569, 0.6063], ["Al", 0.1155, 0.7069, 0.7552], ["O", 0.6861, 0.2678, 0.7502], ["Al", 0.6842, 0.8738, 0.3895], ["O", 0.545, 0.607, 0.5097], ["Al", 0.7196, 0.6934, 0.6083], ["O", 0.0566, 0.9096, 0.5691], ["O", 0.0965, 0.9673, 0.6696], ["O", 0.3041, 0.6058, 0.3673], ["Al", 0.1652, 0.6427, 0.6379], ["O", 0.2938, 0.1328, 0.3322], ["O", 0.0242, 0.854, 0.2975], ["O", 0.9935, 0.3685, 0.49], ["O", 0.4511, 0.9848, 0.2936], ["O", 0.8046, 0.2135, 0.3431], ["Al", 0.6468, 0.6585, 0.4515], ["O", 0.0391, 0.1822, 0.6949], ["Al", 0.2303, 0.9901, 0.7126], ["Al", 0.8801, 0.7405, 0.2617], ["O", 0.4782, 0.0792, 0.8011], ["Al", 0.4201, 0.8275, 0.2683], ["O", 0.8443, 0.446, 0.664], ["O", 0.3523, 0.9178, 0.4602], ["O", 0.3837, 0.0002, 0.6842], ["O", 0.5504, 0.9153, 0.4039], ["O", 0.4711, 0.336, 0.5336], ["O", 0.0271, 0.4944, 0.3586], ["Al", 0.448, 0.5978, 0.3426], ["O", 0.1182, 0.4658, 0.6555], ["Al", 0.6327, 0.0929, 0.7737], ["O", 0.0775, 0.2479, 0.836], ["Al", 0.9558, 0.0061, 0.573], ["O", 0.2008, 0.2892, 0.4074], ["Al", 0.1088, 0.9989, 0.3357], ["O", 0.1948, 0.8927, 0.7729], ["O", 0.2827, 0.1759, 0.7208], ["Al", 0.6636, 0.7986, 0.2674], ["Al", 0.3865, 0.5804, 0.6426], ["O", 0.7534, 0.7666, 0.7478], ["H", 0.997, 0.6297, 0.2312], ["H", 0.8786, 0.9558, 0.2261], ["H", 0.631, 0.9711, 0.2105], ["H", 0.935, 0.2076, 0.2298], ["H", 0.2564, 0.9478, 0.9155], ["H", 0.0104, 0.9683, 0.8072], ["H", 0.9105, 0.3955, 0.89], ["H", 0.0716, 0.2107, 0.8712]]}, "structure_after_r2scan": {"lattice_angstrom": [[11.0, 0.0, 0.0], [-5.5, 9.526, 0.0], [0.0, 0.0, 25.226]], "sites_fractional": [["Mo", 0.2507, 0.7292, 0.051], ["S", 0.9179, 0.3972, 0.9898], ["S", 0.918, 0.3964, 0.1133], ["Mo", 0.4183, 0.0638, 0.0509], ["S", 0.0836, 0.7285, 0.9893], ["S", 0.0851, 0.7306, 0.1132], ["Mo", 0.2517, 0.2302, 0.051], ["S", 0.9189, 0.8967, 0.9885], ["S", 0.9193, 0.8969, 0.1119], ["Mo", 0.4183, 0.5632, 0.0507], ["S", 0.0851, 0.2304, 0.9888], ["S", 0.0845, 0.2296, 0.1127], ["Mo", 0.585, 0.896, 0.0509], ["S", 0.2513, 0.5632, 0.989], ["S", 0.2518, 0.5632, 0.113], ["Mo", 0.5849, 0.3966, 0.0509], ["S", 0.2521, 0.0646, 0.9891], ["S", 0.2517, 0.0634, 0.1129], ["Mo", 0.7516, 0.7298, 0.0505], ["S", 0.4184, 0.3965, 0.9889], ["S", 0.4183, 0.3969, 0.1129], ["Mo", 0.9183, 0.0632, 0.0505], ["S", 0.5848, 0.7297, 0.9887], ["S", 0.5853, 0.7292, 0.1125], ["Mo", 0.751, 0.2296, 0.0511], ["S", 0.4179, 0.8962, 0.9894], ["S", 0.4179, 0.8965, 0.1127], ["Mo", 0.9178, 0.5636, 0.0517], ["S", 0.5851, 0.2301, 0.989], ["S", 0.5847, 0.23, 0.1131], ["Mo", 0.0857, 0.8968, 0.0505], ["S", 0.7518, 0.5629, 0.9891], ["S", 0.7506, 0.5637, 0.113], ["Mo", 0.085, 0.3968, 0.051], ["S", 0.7512, 0.0633, 0.9889], ["S", 0.7515, 0.0625, 0.1127], ["O", 0.2006, 0.7574, 0.3847], ["O", 0.3659, 0.9961, 0.5577], ["O", 0.0004, 0.0156, 0.7787], ["Al", 0.8257, 0.3991, 0.7308], ["Al", 0.0089, 0.7861, 0.6422], ["O", 0.9917, 0.0709, 0.3466], ["Al", 0.6103, 0.3504, 0.4143], ["O", 0.6082, 0.4911, 0.7423], ["O", 0.0412, 0.674, 0.5953], ["Al", 0.1582, 0.19, 0.7846], ["O", 0.5655, 0.8802, 0.5284], ["Al", 0.0668, 0.3418, 0.7113], ["O", 0.4431, 0.5791, 0.8123], ["O", 0.1961, 0.106, 0.4974], ["Al", 0.7224, 0.9741, 0.4855], ["O", 0.2808, 0.1607, 0.822], ["O", 0.6674, 0.5059, 0.4574], ["Y", 0.4732, 0.2694, 0.7663], ["O", 0.2325, 0.8991, 0.8834], ["O", 0.2756, 0.5518, 0.5791], ["O", 0.8043, 0.8366, 0.2268], ["O", 0.561, 0.8649, 0.2249], ["Al", 0.4492, 0.1239, 0.3157], ["O", 0.4716, 0.694, 0.2898], ["O", 0.897, 0.607, 0.2271], ["Al", 0.5965, 0.4444, 0.3021], ["Al", 0.3266, 0.2835, 0.4845], ["Al", 0.854, 0.0878, 0.3173], ["Al", 0.2222, 0.0358, 0.555], ["O", 0.2452, 0.3845, 0.501], ["O", 0.8296, 0.2561, 0.5763], ["Al", 0.659, 0.1145, 0.4036], ["O", 0.7394, 0.8295, 0.4521], ["Al", 0.3604, 0.5661, 0.5187], ["O", 0.426, 0.3019, 0.4257], ["O", 0.8419, 0.3268, 0.8601], ["Al", 0.3009, 0.5477, 0.7725], ["O", 0.0912, 0.94, 0.4046], ["O", 0.4282, 0.4245, 0.3313], ["Al", 0.3537, 0.7737, 0.4184], ["O", 0.298, 0.1339, 0.6148], ["O", 0.7849, 0.0517, 0.4199], ["O", 0.7409, 0.4038, 0.54], ["Y", 0.1383, 0.4424, 0.4303], ["O", 0.3205, 0.3678, 0.6408], ["O", 0.5434, 0.6967, 0.6203], ["O", 0.4155, 0.5928, 0.7137], ["Al", 0.3167, 0.2707, 0.3688], ["Al", 0.964, 0.7148, 0.5393], ["O", 0.7709, 0.089, 0.7939], ["Al", 0.7799, 0.6308, 0.7256], ["O", 0.3189, 0.7139, 0.657], ["Al", 0.4447, 0.3263, 0.6066], ["Al", 0.6048, 0.8687, 0.5957], ["O", 0.5753, 0.9363, 0.7306], ["O", 0.599, 0.4939, 0.6039], ["Al", 0.9054, 0.2522, 0.8176], ["Al", 0.1583, 0.8431, 0.4345], ["Y", 0.0656, 0.3367, 0.5681], ["Al", 0.5512, 0.6163, 0.7582], ["O", 0.6425, 0.1066, 0.486], ["Al", 0.4388, 0.0669, 0.622], ["O", 0.1986, 0.3623, 0.7582], ["O", 0.9427, 0.3447, 0.7548], ["O", 0.889, 0.0433, 0.516], ["Y", 0.8167, 0.9783, 0.7275], ["O", 0.5301, 0.2775, 0.2782], ["O", 0.0412, 0.7336, 0.4806], ["Al", 0.7963, 0.2954, 0.5042], ["O", 0.8276, 0.6999, 0.6603], ["Al", 0.4682, 0.9721, 0.5082], ["O", 0.8965, 0.5824, 0.7574], ["O", 0.5598, 0.2451, 0.6247], ["Al", 0.1607, 0.6311, 0.3338], ["O", 0.3125, 0.6428, 0.468], ["O", 0.7593, 0.3184, 0.4306], ["O", 0.0973, 0.7299, 0.6891], ["Al", 0.1721, 0.1694, 0.657], ["O", 0.8789, 0.1083, 0.2488], ["O", 0.1919, 0.6193, 0.7724], ["Al", 0.4401, 0.8746, 0.6842], ["O", 0.7209, 0.9041, 0.323], ["O", 0.5363, 0.1661, 0.3811], ["Al", 0.2856, 0.9984, 0.8277], ["O", 0.7101, 0.441, 0.3539], ["O", 0.5405, 0.9689, 0.6267], ["Y", 0.0076, 0.0661, 0.4364], ["O", 0.7891, 0.675, 0.5488], ["O", 0.6794, 0.6248, 0.2801], ["O", 0.2254, 0.6906, 0.2719], ["Al", 0.8294, 0.3731, 0.3619], ["O", 0.5655, 0.6651, 0.3901], ["Al", 0.6328, 0.4859, 0.5306], ["O", 0.0717, 0.1513, 0.5972], ["O", 0.7791, 0.8962, 0.6099], ["Al", 0.7438, 0.34, 0.6068], ["Al", 0.091, 0.6935, 0.7585], ["O", 0.6632, 0.2546, 0.7506], ["Al", 0.6676, 0.859, 0.3895], ["O", 0.5297, 0.5928, 0.5099], ["Al", 0.6991, 0.6785, 0.6096], ["O", 0.0374, 0.8961, 0.5707], ["O", 0.075, 0.9541, 0.6713], ["O", 0.2894, 0.5947, 0.3678], ["Al", 0.1381, 0.6279, 0.6425], ["O", 0.2764, 0.1172, 0.3322], ["O", 0.0054, 0.8389, 0.2973], ["O", 0.9765, 0.3525, 0.4901], ["O", 0.4363, 0.9701, 0.2943], ["O", 0.787, 0.1982, 0.3434], ["Al", 0.6317, 0.6441, 0.4516], ["O", 0.0186, 0.1686, 0.6955], ["Al", 0.2082, 0.9747, 0.7144], ["Al", 0.8648, 0.7263, 0.2596], ["O", 0.4572, 0.0665, 0.8018], ["Al", 0.4053, 0.8126, 0.269], ["O", 0.8278, 0.4293, 0.6643], ["O", 0.3358, 0.9033, 0.4605], ["O", 0.3605, 0.9839, 0.6849], ["O", 0.5327, 0.8989, 0.4042], ["O", 0.4528, 0.3214, 0.5346], ["O", 0.0105, 0.4794, 0.3587], ["Al", 0.4316, 0.5833, 0.3428], ["O", 0.1014, 0.4531, 0.657], ["Al", 0.6105, 0.0793, 0.7737], ["O", 0.0523, 0.2325, 0.838], ["Al", 0.9373, 0.9929, 0.5739], ["O", 0.1823, 0.2746, 0.4061], ["Al", 0.0908, 0.9832, 0.3359], ["O", 0.1711, 0.8798, 0.7755], ["O", 0.2603, 0.1605, 0.7226], ["Al", 0.6478, 0.7838, 0.2667], ["Al", 0.3648, 0.5647, 0.6433], ["O", 0.7295, 0.755, 0.7493], ["H", 0.9941, 0.6305, 0.2283], ["H", 0.8613, 0.9386, 0.2235], ["H", 0.6155, 0.9599, 0.2121], ["H", 0.9071, 0.1945, 0.2304], ["H", 0.2968, 0.8977, 0.9088], ["H", 0.9762, 0.9642, 0.8116], ["H", 0.8728, 0.3634, 0.895], ["H", 0.0675, 0.2259, 0.8753]]}, "definitions": "The barrier for holes is the channel's valence edge less the insulator's, and that for electrons is the insulator's conduction edge less the channel's. By our own rule, the glass's valence edge passes over one filled level for every 20 anions, which in oxides usually puts it 0.2 to 0.7 eV under the highest, and with nitrogen can put it further. Its conduction edge passes over up to as many empty levels that are spread over fewer than ten atoms.", "run_times": ["r²SCAN and HSE06 on the channel in our DFT code, 2 runs (3 to 12 atoms): 8 to 30 s each on 16 vCPUs (AMD EPYC, Intel Xeon).", "melt, quench and vibrations of the glass with PET-MAD, 6 runs (120 atoms): 1,290 to 1,602 s each on 4 vCPUs (Intel Xeon).", "r²SCAN relaxation of the glass in our DFT code, 6 runs (120 atoms): 128 to 296 s each on 16 vCPUs (AMD EPYC, Intel Xeon).", "levels of the glass in our DFT code, once with HSE06 and twice with dielectric-dependent PBE0, 6 runs (120 atoms): 147 to 430 s each on 16 vCPUs (AMD EPYC, Intel Xeon).", "melt and quench of the film with PET-MAD, 16 runs (142 atoms): 984 to 2,576 s each on 4 vCPUs (AMD EPYC, Intel Xeon).", "relaxation of the sheet on the film with PET-MAD and D3, 16 runs (178 atoms): 460 to 798 s each on 4 vCPUs (AMD EPYC, Intel Xeon).", "r²SCAN+rVV10 relaxation of the stack in our DFT code, 16 runs (178 atoms): 43 to 178 s each on 16 vCPUs (AMD EPYC, Intel Xeon)."]}